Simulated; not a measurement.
{"what": "The passage of one Ga atom through monolayer InSe with no defect.", "series": ["Metals through monolayer InSe with no defect (the metal changes)", "Ga through openings in monolayer InSe (the opening changes)", "Ga through sheets with no defect (the sheet changes)"], "method": "Plane-wave PAW DFT in our DFT code, with a smooth cutoff about 450 eV, Gaussian smearing of 0.01 eV, a dipole correction and a search for lower electronic states at each minimum and top. Structures, and every value that names no other method, are from r²SCAN+rVV10 on Γ alone, at its own lattice constant. The values of HSE06+rVV10, rev-vdW-DF2, RPBE are single points at those structures, and not their own minima or saddles. HSE06's rVV10 has our DFT code's own fitted damping. RPBE has no dispersion. Each value under energies includes the change that r²SCAN+rVV10 gave on a Γ-centred 3×3 k-mesh. The periodic cell is neutral, with one guest, and the sheet free-standing, with no substrate, metal film or field. Energies are static, with no zero-point or thermal terms, and with collinear spin and no spin–orbit coupling.", "search": "The learned potential PET-MAD-S 1.6 proposed the structures: it dropped the atom on up to ten spots of each face (or of one, where they're alike) and put it at 16 random places in the sheet, all within 2.9 Å of the cell's middle, and relaxed 4 ways through, of which 1 had its minima relaxed in DFT. The minima and tops given here were then relaxed in r²SCAN+rVV10, with every atom free and the cell fixed, the tops by a climbing elastic band. The atom was also dropped on any of the usual sites that those lacked in r²SCAN+rVV10 itself. The path is the lowest over all those hops, which may be joined through copies by symmetry. Hops that looked far lower than the highest weren't climbed. No path was tried on which the atom stays behind in place of one of the sheet's, so a lower route may exist. The landings and the path were chosen on the coarser k-mesh. In choosing the deepest minimum, one more within 0.15 eV of the lowest was also compared on the finer one.", "lab_check": "The barriers are unchecked, as we found no measured one for a metal's passage through a known opening. Against related measurements, mostly on supported sheets or bulk crystals, r²SCAN+rVV10 missed two of our marks. Taking a top under the free atom's energy plus 0.3 eV as passable, it gave 4 of 5 reported outcomes (3 of them inferred with DFT's help), but not the only one that was blocked, Au at bilayer silica. For K on graphene it gave a binding 46% (0.46 eV) stronger, and a height just over 7% lower, than those on graphite, against marks of 25% and 7%. It met our marks on 6 bond lengths in graphene's holes (1.2% off on average; 4 are EXAFS fits of N-doped carbon powders) and on adatoms' sites and magnetism (5 of 6 right, but not Co's site).", "known_errors": "The search can miss a lower path or minimum. A second one, with other random starts and twice the effort, moved 5 of 58 random cases' barriers by over 0.1 eV: one down by 0.4 eV (53%), and four up by 8 to 14%. Another learned potential led DFT to a barrier over 0.1 eV lower in 2 of 27 (by 4 to 5%), and to such a deeper minimum in 1 of 28 (by 7% of its binding). Cells about twice as large moved 10 barriers by 0.05 eV on average (1.5% of their mean, but 45% of the smallest), and their binding energies by up to 7%, though the cases that depend most on the k-mesh weren't among them. In 4 cases VASP, on the same structures, differed by up to 0.02 eV in the barrier (at most 8%) and up to 0.13 eV in the binding energy (29% of that one).", "definitions": "A minimum counts if the guest has pulled none of the sheet's atoms from its place, or else only where no other was found. A landing is the lowest such one that an atom dropped from that side relaxed into, which can lie within the sheet, or at which the proposed paths stopped at over 3.2 Å from the middle on that side, if the way from there has the same top. A barrier is the path's top over that landing, so it leaves out the energy to get away again afterwards. The binding energy is the free atom's and the empty sheet's, less that of the deepest minimum that counts, which needn't lie on the path. A height is over the sheet's middle plane, as that lies about the atom. The solid metal is α-Ga. An atom is out of its place if it has lost over half of its bonds or, except at a landing, if the guest has taken its site. Such exchanges weren't searched for, and can lie much deeper.", "doubts": ["Some of these results are doubtful; see the notes after them."], "empty_sheet": {"cell": "In32Se32", "unstrained_lattice_constant_A": 4.007, "faces_are_alike": true, "widest_straight_channel_radius_to_the_nuclei_A": 2.31, "cell_moment_muB": {"r²SCAN+rVV10": 0.0, "HSE06+rVV10": 0.0, "rev-vdW-DF2": 0.0, "RPBE": 0.0}, "highest_filled_and_lowest_empty_level_from_the_upper_vacuum_eV": {"r²SCAN+rVV10": [-6.32, -4.19], "HSE06+rVV10": [-6.59, -4.11]}}, "free_atom_moment_muB": {"r²SCAN+rVV10": 1.0, "HSE06+rVV10": 1.0, "rev-vdW-DF2": 1.0, "RPBE": 1.0}, "energies": {"barrier_from_above_eV": {"r²SCAN+rVV10": 1.12, "HSE06+rVV10": 1.15, "rev-vdW-DF2": 1.51, "RPBE": 1.48}, "binding_energy_eV": {"r²SCAN+rVV10": 1.03, "HSE06+rVV10": 1.07, "rev-vdW-DF2": 1.35, "RPBE": 0.78}, "top_over_the_free_atom_eV": {"r²SCAN+rVV10": 0.08, "HSE06+rVV10": 0.07, "rev-vdW-DF2": 0.16, "RPBE": 0.71}, "deepest_minimum_over_the_solid_metal_eV": {"r²SCAN+rVV10": 2.0}, "top_over_the_solid_metal_eV": {"r²SCAN+rVV10": 3.11}}, "agreement": {"barrier_from_above": "The 4 functionals span 0.39 eV (35% of r²SCAN+rVV10's value), and agree on the sign.", "binding_energy": "The 4 functionals span 0.57 eV (55% of r²SCAN+rVV10's value), and agree on the sign.", "top_over_the_free_atom": "The 4 functionals span 0.64 eV, and agree on the sign."}, "rates": {"about": "log₁₀ of the passages a second of an atom at the upper landing, by Arrhenius's law with an assumed, and not calculated, attempt frequency of 10¹³ per second. It leaves out getting away on the far side, and the atom's leaving by easier ways.", "at_100_C": {"r²SCAN+rVV10": -2.1, "HSE06+rVV10": -2.5, "rev-vdW-DF2": -7.4, "RPBE": -7.0, "spread_in_decades": 5.3}, "at_400_C": {"r²SCAN+rVV10": 4.6, "HSE06+rVV10": 4.4, "rev-vdW-DF2": 1.7, "RPBE": 1.9, "spread_in_decades": 2.9}}, "landing_from_above": {"height_A": 4.44, "nearest_neighbours_A": {"Se": [2.88, 2.88, 2.88]}, "guest_hirshfeld_moment_muB": 0.03, "guest_bader_charge_e": 0.61, "largest_move_of_a_sheet_atom_A": 0.11, "cell_moment_muB": {"r²SCAN+rVV10": 1.0, "HSE06+rVV10": 1.0, "rev-vdW-DF2": 0.94, "RPBE": 0.99}, "about_the_moments": "On the finer k-mesh r²SCAN+rVV10 gives the cell 0.57 μB, so these moments, and the splitting of any levels, come partly from the coarser one.", "highest_filled_and_lowest_empty_level_from_the_upper_vacuum_eV": {"r²SCAN+rVV10": [-3.95, -3.89], "HSE06+rVV10": [-3.94, -3.8]}}, "top_of_the_path": {"height_A": 0.07, "nearest_neighbours_A": {"In": [2.65, 2.71]}, "guest_hirshfeld_moment_muB": 0.14, "guest_bader_charge_e": 0.09, "sheet_bonds_opened": ["In–Se from 2.64 to 3.66 Å", "In–Se from 2.64 to 3.36 Å"], "largest_move_of_a_sheet_atom_A": 0.7, "cell_moment_muB": {"r²SCAN+rVV10": 1.0, "HSE06+rVV10": 1.0, "rev-vdW-DF2": 1.0, "RPBE": 1.0}, "highest_filled_and_lowest_empty_level_from_the_upper_vacuum_eV": {"r²SCAN+rVV10": [-4.99, -4.58], "HSE06+rVV10": [-5.15, -4.52]}, "energy_of_bending_the_sheet_alone_eV": 2.09}, "path": {"about": "From above to below, in r²SCAN+rVV10, without the finer mesh. Energies count from the landing from above, and the images' include the smearing's entropy.", "steps": [{"minimum_eV": 0.0, "height_A": 4.44, "nearest_neighbours_A": {"Se": [2.88, 2.88, 2.88]}}, {"hop": "climbed", "top_eV": 1.17, "images_height_A": [4.44, 4.67, 4.6, 4.02, 3.26, 2.74, 2.34], "images_eV": [0.0, 0.08, 0.13, 0.65, 1.17, 0.82, 0.67], "images_cell_moment_muB": [1.0, 1.0, 1.0, 1.0, 1.0, 1.0, 1.0]}, {"minimum_eV": 0.67, "height_A": 2.34, "nearest_neighbours_A": {"Se": [2.25], "In": [2.63, 2.63]}}, {"hop": "climbed", "top_eV": 1.19, "images_height_A": [2.34, 1.21, 0.61, 0.63, 1.32, 1.94, 0.8, 0.68], "images_eV": [0.67, 0.94, 1.19, 1.19, 0.86, 0.68, 1.13, 1.09], "images_cell_moment_muB": [1.0, 1.0, 1.0, 1.0, 1.0, 1.0, 1.0, 1.0], "its_dips_relaxed": [{"minimum_eV": 0.67, "height_A": 2.35, "nearest_neighbours_A": {"Se": [2.25], "In": [2.63, 2.63]}}]}, {"minimum_eV": 1.09, "height_A": 0.68, "nearest_neighbours_A": {"Se": [2.43], "In": [2.63, 2.79]}}, {"hop": "climbed", "top_eV": 1.35, "images_height_A": [0.68, 0.6, 0.58, 0.07, -0.65, -0.73, -1.45, -2.34], "images_eV": [1.09, 1.12, 1.12, 1.35, 1.09, 1.16, 0.83, 0.67], "images_cell_moment_muB": [1.0, 1.0, 1.0, 1.0, 1.0, 1.0, 1.0, 1.0], "its_dips_relaxed": [{"minimum_eV": 1.09, "height_A": -0.68, "nearest_neighbours_A": {"Se": [2.44], "In": [2.63, 2.79]}}]}, {"minimum_eV": 0.67, "height_A": -2.34, "nearest_neighbours_A": {"Se": [2.25], "In": [2.63, 2.63]}}, {"hop": "a copy of another by symmetry", "top_eV": 1.17, "images_height_A": [-2.34, -2.74, -3.26, -4.02, -4.6, -4.67, -4.44], "images_eV": [0.67, 0.82, 1.17, 0.65, 0.13, 0.08, 0.0], "images_cell_moment_muB": [1.0, 1.0, 1.0, 1.0, 1.0, 1.0, 1.0]}, {"minimum_eV": 0.0, "height_A": -4.44, "nearest_neighbours_A": {"Se": [2.88, 2.88, 2.88]}}]}, "structures": {"about": "Cartesian positions in Å, from r²SCAN+rVV10, of the guest and of 24 of the sheet's atoms about its way.", "cell": [[16.03, 0.0, 0.0], [-8.015, 13.882, 0.0], [0.0, 0.0, 19.0]], "empty": ["In 0.00 2.31 1.39", "In 0.00 2.31 -1.39", "Se 2.00 1.16 2.67", "Se 2.00 1.16 -2.67", "In 4.01 -4.63 1.39", "In 4.01 -4.63 -1.39", "In 2.00 -1.16 1.39", "In 2.00 -1.16 -1.39", "Se 4.01 -2.31 2.67", "Se 4.01 -2.31 -2.67", "Se -2.00 -5.78 2.67", "Se -2.00 -5.78 -2.67", "Se -4.01 -2.31 2.67", "Se -4.01 -2.31 -2.67", "Se -2.00 1.16 2.67", "Se -2.00 1.16 -2.67", "In 0.00 -4.63 1.39", "In 0.00 -4.63 -1.39", "Se 2.00 -5.78 2.67", "Se 2.00 -5.78 -2.67", "In -2.00 -1.16 1.39", "In -2.00 -1.16 -1.39", "Se 0.00 -2.31 2.67", "Se 0.00 -2.31 -2.67"], "landing_from_above": ["Ga 0.00 0.00 4.37", "In 0.00 2.37 1.30", "In 0.00 2.33 -1.48", "Se 1.97 1.14 2.62", "Se 2.01 1.16 -2.71", "In 4.01 -4.63 1.41", "In 4.01 -4.63 -1.38", "In 2.05 -1.18 1.30", "In 2.01 -1.16 -1.48", "Se 4.00 -2.31 2.68", "Se 4.03 -2.33 -2.69", "Se -2.01 -5.78 2.70", "Se -2.01 -5.79 -2.65", "Se -3.99 -2.31 2.68", "Se -4.03 -2.33 -2.69", "Se -1.97 1.14 2.62", "Se -2.01 1.16 -2.71", "In 0.00 -4.70 1.39", "In 0.00 -4.62 -1.41", "Se 2.01 -5.78 2.70", "Se 2.01 -5.79 -2.65", "In -2.05 -1.18 1.30", "In -2.01 -1.16 -1.48", "Se 0.00 -2.28 2.61", "Se 0.00 -2.33 -2.71"], "top_of_the_path": ["Ga 0.26 -2.42 -0.05", "In 0.07 2.37 1.54", "In 0.01 2.28 -1.25", "Se 2.06 1.51 3.05", "Se 1.98 1.08 -2.51", "In 3.98 -4.55 1.42", "In 3.94 -4.61 -1.38", "In 2.34 -0.84 1.91", "In 2.30 -0.95 -0.91", "Se 4.21 -2.39 2.95", "Se 3.93 -2.24 -2.52", "Se -1.95 -5.70 2.50", "Se -2.28 -6.02 -3.00", "Se -3.92 -2.32 2.54", "Se -4.11 -2.33 -2.70", "Se -2.02 1.19 2.66", "Se -1.96 1.11 -2.57", "In -0.04 -4.94 0.89", "In -0.13 -4.93 -1.98", "Se 1.89 -5.73 2.50", "Se 2.15 -5.89 -2.87", "In -1.89 -1.10 1.39", "In -1.97 -1.32 -1.57", "Se 0.17 -2.12 2.71", "Se -0.21 -2.56 -3.03"]}, "notes_on_the_results": {"doubts": ["The finer k-mesh moved r²SCAN+rVV10's binding energy from 1.30 to 1.03 eV, so it probably depends on the cell's size too. On that mesh the guest leaves a band partly filled, which at this coverage costs an energy that a lone atom wouldn't pay.", "The finer k-mesh moved r²SCAN+rVV10's barrier from 1.35 to 1.12 eV, so it probably depends on the cell's size too. On that mesh the guest leaves a band partly filled, which at this coverage costs an energy that a lone atom wouldn't pay."]}, "run_times": ["relaxation with r²SCAN+rVV10 in our DFT code (4 atoms): 9 s on 8 vCPUs (AMD EPYC).", "starting structures, relaxed by the learned potential PET-MAD-S 1.6 (64 atoms): 29 s on 4 vCPUs (AMD EPYC).", "r²SCAN+rVV10 relaxations in our DFT code, with searches for lower electronic states, 10 runs (64 to 65 atoms): 48 to 978 s each on 16 vCPUs (AMD EPYC, Intel Xeon).", "a search for resting places and paths, by the learned potential PET-MAD-S 1.6 (65 atoms): 671 s on 8 vCPUs (Intel Xeon).", "r²SCAN+rVV10 climbing elastic band in our DFT code, with a search for lower electronic states at its top, 3 runs (65 atoms): 947 to 2,184 s each on 16 vCPUs (AMD EPYC, Intel Xeon).", "single points in our DFT code, with searches for lower electronic states, by r²SCAN+rVV10, rev-vdW-DF2, RPBE, 5 runs (1 to 65 atoms): 197 to 1,056 s each on 16 vCPUs (AMD EPYC, AMD EPYC 9755, Intel Xeon).", "HSE06+rVV10 single point in our DFT code, started from r²SCAN+rVV10's, with searches for lower electronic states, 2 runs (65 atoms): 29 to 51 s each on one H100.", "single points in our DFT code, with searches for lower electronic states, by r²SCAN+rVV10 (64 atoms): 42 s on 16 vCPUs (AMD EPYC).", "HSE06+rVV10 single point in our DFT code, started from r²SCAN+rVV10's, with searches for lower electronic states, 2 runs (1 to 64 atoms): 27 to 32 s each on one H200.", "r²SCAN+rVV10 relaxation of the solid metal in our DFT code (4 atoms): 25 s on 8 vCPUs (AMD EPYC)."]}